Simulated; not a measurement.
{"formula": "MgHf2Pd9", "space_group": "P4/mmm", "property": "electric field gradients and quadrupole couplings", "method": {"name": "r²SCAN", "program": "our DFT code", "known_error": "In our tests on 74 crystals, 83 quadrupole couplings of various elements lay typically 10% from the measured ones, and within 25% four times in five, though small ones can be far off."}, "notes": ["The gradients are for atoms at rest. Vzz is the tensor's principal value of largest size. A coupling is the size of eQVzz/h, for the isotope's tabulated quadrupole moment Q (Stone, IAEA, INDC(NDS)-0833, 2021). A site's number counts its element's sites in the structure's order.", "Spin–orbit coupling is left out, which can move the gradients at and beside Hf. In our tests it moved some heavy elements' by next to nothing, and Bi's in Bi₂Se₃ by over half.", "At Pd1, Pd2, Pd3 and Pd4, a coarser mesh of k-points may change the gradient by up to a quarter, or by 0.04 × 10²¹ V/m² where it is small."], "caution": "Some of these results are doubtful; see the notes after them.", "values": {"sites": {"Mg": {"Vzz_1e21_V_per_m2": 0.18, "asymmetry": 0.0, "Vzz_axis": "along c", "isotope": "25Mg", "quadrupole_coupling_size_MHz": 0.887, "highest_NQR_line_MHz": 0.266}, "Hf": {"Vzz_1e21_V_per_m2": null}, "Pd1": {"Vzz_1e21_V_per_m2": -4.78, "asymmetry": 0.0, "isotope": "105Pd", "quadrupole_coupling_size_MHz": 76.3, "highest_NQR_line_MHz": 22.9}, "Pd2": {"Vzz_1e21_V_per_m2": -8.59, "asymmetry": 0.07, "isotope": "105Pd", "quadrupole_coupling_size_MHz": 137, "highest_NQR_line_MHz": 41.1}, "Pd3": {"Vzz_1e21_V_per_m2": -9.07, "asymmetry": 0.0, "isotope": "105Pd", "quadrupole_coupling_size_MHz": 145, "highest_NQR_line_MHz": 43.4}, "Pd4": {"Vzz_1e21_V_per_m2": -8.0, "asymmetry": 0.13, "isotope": "105Pd", "quadrupole_coupling_size_MHz": 128, "highest_NQR_line_MHz": 38.2}}}, "structure": {"cell": {"a": 3.975, "c": 11.865}, "sites": [["Mg", "1a", 0, 0, 0], ["Hf", "2g", 0, 0, 0.3277], ["Pd", "1c", 0.5, 0.5, 0], ["Pd", "2e", 0, 0.5, 0.5], ["Pd", "2h", 0.5, 0.5, 0.3346], ["Pd", "4i", 0, 0.5, 0.1679]], "relaxed_in": "r²SCAN", "starting_structure": "a calculated one from the Alexandria database"}, "ground_state": {"method": "r²SCAN", "program": "our DFT code", "energy_above_hull_meV_per_atom": 0, "magnetic_order": "none"}, "notes_on_the_results": {"notes": ["In 10²¹ V/m², Vzz comes out as −0.42 (asymmetry 0.00) at Hf. That isn't given as a value, since it changes much with the k-points.", "The gradient at Pd1, Pd2, Pd3 and Pd4 is what is left of large parts that cancel. In our repeats of gradients over 0.3 × 10²¹ V/m² that passed our other checks, our DFT code's and VASP's sizes differed by over a quarter at 3 of 36 sites of Pd and 12 of 55 of Pt."]}, "run_times": {"this_property": ["Our DFT code, r²SCAN single point with electric field gradients (12 atoms, 1,014 k-points): 14 s on 16 vCPUs (AMD EPYC).", "Our DFT code, r²SCAN single point with electric field gradients (12 atoms, 486 k-points): 35 s on 4 vCPUs (Intel Xeon).", "Together these used 6.1 vCPU-minutes."]}}